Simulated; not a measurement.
{"formula": "Ca2Ni12Cu5", "space_group": "R-3m", "property": "Bader charges", "method": {"name": "r²SCAN, with Bader's analysis of the density", "program": "our DFT code", "known_error": "In our tests on over 100 crystals, our DFT code's and VASP's mean charges of an element differed by 0.01 e in the median, and by about 0.3 e at most, in perchlorates, where our DFT code's match a calculation with all the electrons."}, "notes": ["Sites are numbered by element in the order of the structure's list, and are given only where an element's atoms differ by 0.05 e or more.", "A Bader charge is not an oxidation state: in a salt it's usually smaller, and in an alloy it also counts how the atoms share the space.", "Our own script averages the atoms' charges, and gives any maximum of the density on a bond between two like atoms of a non-metal or metalloid to those atoms.", "Electrons between the atoms, as in an electride, count as an atom's unless the density has a maximum there.", "The remaining notes are on the crystal's structure and ground state.", "r²SCAN can give a metal moments that are too large, or that the real one lacks, and can choose the wrong order."], "structure": {"cell": {"a": 8.307, "c": 12.022}, "sites": [["Ca", "6c", 0, 0, 0.343], ["Ni", "18f", 0.2919, 0, 0], ["Ni", "18h", 0.1651, 0.8349, 0.489], ["Cu", "6c", 0, 0, 0.0979], ["Cu", "9d", 0.5, 0, 0.5]], "relaxed_in": "r²SCAN", "starting_structure": "a calculated one from the Alexandria database"}, "values": {"mean_charges_e": {"Ca": 1.37, "Ni": -0.2, "Cu": -0.07}, "charges_of_unlike_sites_e": {"Ni1": -0.17, "Ni2": -0.23, "Cu1": 0.05, "Cu2": -0.15}, "mean_basin_volumes_Å3": {"Ca": 12.2, "Ni": 13.0, "Cu": 11.7}}, "ground_state": {"method": "r²SCAN", "program": "our DFT code", "energy_above_hull_meV_per_atom": 59, "magnetic_order": "ferromagnetic"}, "run_times": {"this_property": ["Our DFT code, r²SCAN single point with Bader charges (19 atoms, 400 k-points, spin-polarised): 2.8 min on 16 vCPUs (Intel Xeon)."]}}